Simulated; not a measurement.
{"formula": "TlP2IO8", "space_group": "C2/m", "property": "relaxed structure and formation energy", "method": {"name": "r²SCAN", "program": "our DFT code", "known_error": "On oxides and halides in our tests, it missed measured formation enthalpies by 0.07 eV per atom and volumes by 1% on average. Its competing phases and elements may have used any of our builds. Put on one zero, their energies agreed within 0.13 meV per atom in nine of ten, but about one magnetic run in fifty ended in another state."}, "notes": ["A learned potential took the relaxation's first steps, and DFT finished it. No distortion of lower symmetry was looked for, except any that an order of spins or orbitals brings, so the crystal may be unstable against one.", "The values with spin–orbit coupling rest on a further run, with no atom moved. All the others leave it out. In our tests on six compounds, our DFT code and VASP differed by 0.01 eV per atom on average in the coupling's effect on the formation energy.", "The hull is built from a list of measured and predicted phases of these elements, in the same method. Most of those were relaxed by a learned potential and then loosely by DFT, which in a few left the potential's cell as it was.", "Without spin–orbit coupling, which lowers free atoms of Tl, Pb, Bi and Po, the cohesive energy is too high.", "A label such as O1 counts that element's sites, in the structure's order.", "Our list of phases has no other structure of this formula, so none was compared.", "The gap in r²SCAN is typically 20 to 30% too narrow, by our tests.", "With spin–orbit coupling a gap in r²SCAN is usually too narrow, so it needn't be nearer the real one than the gap without."], "values": {"formation_energy_eV_per_atom": -1.471, "energy_above_hull_meV_per_atom": 102, "cohesive_energy_eV_per_atom": 4.21, "band_gap_eV": 2.85, "gap_is_direct": false, "least_direct_gap_eV": 2.93, "density_g_per_cm3": 4.62, "volume_Å3_per_atom": 15.6, "magnetic_order": "none", "formation_energy_with_spin_orbit_eV_per_atom": -1.447, "band_gap_with_spin_orbit_eV": 2.59, "least_direct_gap_with_spin_orbit_eV": 2.62, "dimensions_of_bonding": 3, "is_polar": false, "nearest_neighbours_Å": {"P–O": 1.48, "I–O": 2.06, "Tl–O": 2.93}, "neighbours": {"Tl": "10 O (2 at 2.93, 4 at 3.07 and 4 at 3.29 Å)", "P": "4 O (1 at 1.48 and 3 at 1.57 Å)", "I": "6 O (2 at 2.06 and 4 at 2.10 Å) [IO₆ octahedron, angles 85 to 95°]", "O1": "1 P at 1.57 Å and 1 I at 2.06 Å (P–O–I 138°)", "O2": "1 P at 1.48 Å and 3 Tl (1 at 2.93 and 2 at 3.29 Å)", "O3": "1 P at 1.57 Å, 1 I at 2.10 Å (P–O–I 134°) and 1 Tl at 3.07 Å"}, "lowest_mixture_of_other_formulas": [{"formula": "TlP3O9", "space_group": "Cc", "share_of_atoms": 0.542, "formation_energy_eV_per_atom": -2.019, "structure_is_by_analogy": true}, {"formula": "Tl2P2O7", "space_group": "P-1", "share_of_atoms": 0.229, "formation_energy_eV_per_atom": -1.898, "structure_is_from": "OQMD"}, {"formula": "I2O5", "space_group": "P2_1/c", "share_of_atoms": 0.204, "formation_energy_eV_per_atom": -0.221, "structure_is_from": "the Materials Project"}, {"formula": "I2", "share_of_atoms": 0.025}], "energy_above_that_mixture_meV_per_atom": 102}, "structure": {"cell": {"a": 8.256, "b": 5.337, "c": 8.535, "beta": 95.27}, "sites": [["Tl", "2a", 0, 0, 0], ["P", "4i", 0.3735, 0, 0.6998], ["I", "2c", 0, 0, 0.5], ["O", "4i", 0.2486, 0, 0.55], ["O", "4i", 0.308, 0, 0.8552], ["O", "8j", 0.0156, 0.2643, 0.3201]], "relaxed_in": "r²SCAN", "before_relaxation": {"source": "a calculated one from the Alexandria database", "space_group": "C2/m", "cell": {"a": 8.452, "b": 5.373, "c": 8.74, "beta": 93.89}, "sites": [["Tl", "2a", 0, 0, 0], ["P", "4i", 0.3655, 0, 0.6984], ["I", "2c", 0, 0, 0.5], ["O", "4i", 0.242, 0, 0.5544], ["O", "4i", 0.3027, 0, 0.8537], ["O", "8j", 0.0255, 0.2635, 0.3232]]}}, "notes_on_the_results": {"notes": ["Through its 10 O, Tl shares edges with 6 Tl, 4 P and 2 I, and corners with 2 P. Through its 4 O, P shares edges with 2 Tl, and corners with 1 Tl and 3 I. Through its 6 O, I shares edges with 2 Tl, and corners with 6 P.", "The formation energy is relative to hcp Tl, black P (measured enthalpies usually start from red P or else from white P, which lies higher), solid I₂ and O₂ molecules.", "No moments survive from a start with parallel spins.", "The band gap is indirect, from a point near k = (0, 0.24, 0) to a point near k = (0.67, 0, −0.42). The least direct gap lies at Γ. Here k is in the reciprocal axes of the conventional cell."]}, "run_times": {"relaxation_and_ground_state": ["The learned potential PET-MAD, first guess at the structure, which DFT may not use (12 atoms): 16 s on 4 vCPUs (AMD EPYC).", "Our DFT code, r²SCAN single point, 2 runs (12 atoms): 6 s (36 k-points) and 23 s (50 k-points, spin-polarised) on 4 vCPUs (Intel Xeon).", "Our DFT code, r²SCAN relaxation (12 atoms, 50 k-points, 8 steps): 33 s on 4 vCPUs (Intel Xeon).", "Our DFT code, r²SCAN relaxation (12 atoms, 243 k-points, 2 steps): 11 s on 16 vCPUs (Intel Xeon).", "Our DFT code, r²SCAN single point with band energies (12 atoms, 50 k-points, bands at 102 k-points): 9 s on 16 vCPUs (Intel Xeon).", "Our DFT code, r²SCAN single point with band energies, 2 runs (12 atoms, 50 k-points): 10 s (bands at 15 k-points) and 16 s (bands at 29 k-points) on 4 vCPUs (Intel Xeon).", "Our DFT code, r²SCAN+SOC single point with band energies, 2 runs (12 atoms, 36 k-points): 10 s (bands at 13 k-points) and 15 s (with a search for the band edges over many further k-points) on 16 vCPUs (Intel Xeon).", "Together these used 19 vCPU-minutes."]}}